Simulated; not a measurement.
{"formula": "Pu2Mo3Si4", "space_group": "P2_1/c", "property": "magnetic ground state among collinear orders", "method": {"name": "r²SCAN", "program": "dft", "known_error": "On compounds of Ce, Yb and the actinides in our tests, it told rightly whether a magnet has a net moment or is an antiferromagnet in 29 of 41, and gave moments to 30 of 43 that have no magnetic order."}, "notes": ["The moments are spins alone, and a site's is that within a sphere whose radius is about 0.4 of its atom's shortest bond.", "A label such as Mo1 counts that element's sites, in the structure's order.", "The values with spin–orbit coupling rest on a further run, with no atom moved and the spins started along c. All the others leave it out. A small change in an actinide's spin doesn't show that the coupling matters little.", "The polarisation is averaged over about 0.1 eV.", "A partly filled 5f shell has several states in r²SCAN, and a calculation can end in one that is up to 0.1 eV per atom above the lowest, with another gap and another ranking of the magnetic orders. In our tests, r²SCAN's volumes for metals with moments on plutonium ran from 6% too small to 10% too large.", "The moments on plutonium are the spins alone, without the orbital moment, which opposes the spin and is usually as large or larger. The real moments on plutonium, and their order, may be quite different, and in many such metals they vanish. With five 5f electrons plutonium's real moment is about 1 μB at most, and with six it is zero, so a larger spin here doesn't mean a larger real moment.", "The fillings of the 5f orbitals in these states weren't compared, so some of the difference between them may not be a coupling of the spins.", "DFT can miss strong correlation in the 5f bands of plutonium, so the real states at the Fermi level may be quite different.", "r²SCAN can give a metal moments that are too large, or that the real one lacks, and can choose the wrong order."], "caution": "Some of these results are doubtful; see the notes after them.", "structure": {"cell": {"a": 6.892, "b": 6.907, "c": 6.772, "beta": 109.29}, "sites": [["Pu", "4e", 0.3127, 0.1649, 0.439], ["Mo", "2a", 0, 0, 0], ["Mo", "4e", 0.247, 0.6664, 0.2498], ["Si", "4e", -0.002, 0.1308, 0.6293], ["Si", "4e", 0.4102, 0.5455, 0.6276]], "relaxed_in": "r²SCAN", "starting_structure": "a calculated one from the Materials Project"}, "values": {"magnetic_order": "ferromagnetic", "kind_of_order_is_decided_in_this_method": true, "net_moment_μB_per_formula_unit": 9.57, "magnetisation_T": 0.73, "site_moments_μB": {"Pu": 4.62, "Mo1": -0.49, "Mo2": -0.12}, "spin_polarisation_at_fermi_level_percent": 47, "with_spin_orbit": {"sizes_of_spin_moments_μB": {"Pu": 4.36, "Mo": {"from": 0.11, "to": 0.46}}, "net_spin_moment_μB_per_formula_unit": 9.08}, "without_it_on_the_same_k_points": {"sizes_of_spin_moments_μB": {"Pu": 4.62, "Mo": {"from": 0.12, "to": 0.48}}, "net_spin_moment_μB_per_formula_unit": 9.6}, "list_of_orders": [{"order": "parallel spins", "energy_meV_per_magnetic_atom": 0}, {"order": "spins opposed in none of the Pu–Pu pairs at 3.34 Å, half at 3.58 Å and half at 5.18 Å", "energy_meV_per_magnetic_atom": 15.5}, {"order": "spins opposed in none of the Pu–Pu pairs at 3.34 Å, none at 3.58 Å and all at 5.18 Å", "energy_meV_per_magnetic_atom": 23}, {"order": "spins opposed in none of the Pu–Pu pairs at 3.34 Å, all at 3.58 Å and all at 5.18 Å", "energy_meV_per_magnetic_atom": 24}, {"order": "spins opposed in all of the Pu–Pu pairs at 3.34 Å, all at 3.58 Å and all at 5.18 Å", "energy_meV_per_magnetic_atom": 39}]}, "ground_state": {"method": "r²SCAN", "program": "dft", "energy_above_hull_meV_per_atom": 0}, "notes_on_the_results": {"notes": ["By their coarse meshes of k-points, the list's energies can be several meV off.", "The opposed moments on Mo are too small to count in the order's name, and over 0.5 μB they would make it ferrimagnetic.", "This is the lowest state found from 15 collinear starts. The list's distances and energies, per Pu, are from rougher runs with fewer k-points, on the structure relaxed from parallel spins. With the two compared states relaxed and with the full k-points, the best other state of short period (spins opposed in none of the pairs at 3.34 Å, none at 3.58 Å and all at 5.18 Å) lies 22 meV per Pu higher. An order that turns over less often, as with two layers up and two down, or unevenly, as with one spin in four, lies closer to parallel spins, at +11.7 meV per Pu with the full k-points, but isn't counted as the best other state. The list leaves out further states, from +25 up."]}}